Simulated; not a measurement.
{"formula": "LaSF", "space_group": "P6_3/mmc", "property": "band gap", "method": {"name": "HSE06, without phonons or spin–orbit coupling, but for the values that name the coupling", "program": "dft", "known_error": "In our tests on 150 semiconductors to which it gave 1 to 4 eV, HSE06 missed the measured gap by 0.3 eV on average, and was up to about 1 eV too narrow in ionic ones."}, "caution": "The crystal's structure or ground state is in some doubt; see the notes after the results.", "values": {"band_gap_eV": 2.92, "gap_type": "direct", "valence_top_at": "Γ", "conduction_bottom_at": "Γ", "least_direct_gap_eV": 2.92, "band_gap_with_spin_orbit_eV": 2.9}, "measured": ["Measured on LaSF (P4/nmm): band gap 2.8 eV (optical absorption edge).", "Measured on LaSF (P4/nmm): band gap 2.71 eV (powder, diffuse reflectance).", "Measured on LaSF (tetragonal, PbFCl type, P4/nmm): optical gap 3.0 eV (diffuse reflectance).", "Measured on LaSF (P4/nmm): optical gap 2.8 eV (at an unstated temperature)."], "structure": {"cell": {"a": 4.175, "c": 7.806}, "sites": [["La", "2c", "1/3", "2/3", 0.25], ["S", "2a", 0, 0, 0], ["F", "2d", "1/3", "2/3", 0.75]], "relaxed_in": "r²SCAN", "starting_structure": "a calculated one from the Open Quantum Materials Database"}, "ground_state": {"method": "r²SCAN", "program": "dft", "energy_above_hull_meV_per_atom": 30, "band_gap_eV": 2.34, "magnetic_order": "none"}, "notes_on_the_results": {"notes": ["The gap with spin–orbit coupling is HSE06's, less the 0.02 eV that the coupling takes from the gap in r²SCAN on this structure.", "The remaining notes are on the crystal's structure and ground state.", "The crystal lies 30 meV per atom above another structure of this formula, a measured one (COD 1521890) in space group P4/nmm."]}, "run_times": {"this_property": ["HSE06 single point (6 atoms, 108 k-points): 8 s on 16 vCPUs (AMD EPYC).", "r²SCAN+SOC single point with band energies (6 atoms, 108 k-points, with a search for the band edges over many further k-points): 5 s on 16 vCPUs (AMD EPYC).", "Together these used 3.5 vCPU-minutes.", "Of these, the runs added for a study of the band edges with spin–orbit coupling (methods run: r²SCAN+SOC) used 80 vCPU-seconds.", "A calculation may also rest on runs that weren't added for it."]}}